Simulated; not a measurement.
{"formula": "Sr2CuWO6", "space_group": "I4/m", "property": "magnetic ordering temperature, exchange couplings and magnons", "method": {"name": "r²SCAN linear response, with a classical Monte Carlo", "program": "The DFT code and UppASD 6.0.2"}, "notes": ["The spins are turned slightly, with all the electrons free to relax, and the energy is mapped on E = −Σ J e·e over pairs of unit vectors, so a positive J favours parallel spins.", "The Curie–Weiss temperature is much rougher than an ordering temperature, and can have the wrong sign where couplings compete.", "A coupling's neighbours are the number of such pairs that an atom of its first site has, on average.", "With the same couplings, quantum spins S would have mean-field and Curie–Weiss temperatures (S + 1)/S times as large as these classical ones.", "The values leave out spin–orbit coupling.", "The remaining notes are on the crystal's structure and ground state.", "r²SCAN can choose the wrong magnetic order, or give one to a crystal that really has none."], "caution": "Some of these results are doubtful; see the notes after them.", "values": {"neel_temperature_K": 32, "mean_field_temperature_K": 71, "curie_weiss_temperature_K": -87, "model_keeps_the_order": true, "magnon_bandwidth_meV": 44, "fastest_magnon_speed_km_per_s": 36, "mean_spins_with_what_they_induce_μB": {"Cu": 0.95}, "chief_couplings": [{"pair": "Cu–Cu", "distance_Å": 5.39, "neighbours": 4, "spins": "half opposed", "J_meV": -1.21}, {"pair": "Cu–Cu", "distance_Å": 5.73, "neighbours": 8, "spins": "half opposed", "J_meV": 0.02}, {"pair": "Cu–Cu", "distance_Å": 7.62, "neighbours": 4, "spins": "opposed", "J_meV": -4.59}, {"pair": "Cu–Cu", "distance_Å": 10.78, "neighbours": 2, "spins": "parallel", "J_meV": 0.24}, {"pair": "Cu–Cu", "distance_Å": 10.78, "neighbours": 2, "spins": "parallel", "J_meV": 0.11}]}, "measured": ["The measured magnetic order is antiferromagnetic, of type 2, with k = (1/2, 0, 1/2), at 3.5 K, by neutron diffraction, on a powder (Burrows et al., arXiv:1602.04075, 2016).", "The measured Néel temperature is 24 K, by muon spin rotation, on a polycrystal (Vasala et al., Physical Review B, 2014).", "The measured Weiss temperature is −116 K (quoted by Vasala et al., Physical Review B, 2014).", "A real order can be non-collinear, or repeat over a longer distance than any of the few arrangements that are calculated.", "A measured Weiss temperature is the intercept of a fit, and depends on the range that is fitted and on the crystal field as well as on the exchange.", "Measured: Curie-Weiss temperature -116 K."], "structure": {"cell": {"a": 5.391, "c": 8.543}, "sites": [["Sr", "4d", 0, 0.5, 0.25], ["Cu", "2a", 0, 0, 0], ["W", "2b", 0, 0, 0.5], ["O", "4e", 0, 0, 0.2753], ["O", "8h", 0.2062, 0.3, 0]], "relaxed_in": "r²SCAN", "starting_structure": "a measured one from the Crystallography Open Database"}, "ground_state": {"method": "r²SCAN", "program": "dft", "energy_above_hull_meV_per_atom": null, "magnetic_order": "antiferromagnetic"}, "notes_on_the_results": {"notes": ["In this calculation it is an insulator.", "All of one atom's couplings add up to: Cu +18.1 meV. In such a sum each counts as positive where it favours this order. The model fades them out between 7 and 14 Å, and each sum is of the faded ones, though the chief couplings are given whole. In the model, parallel spins lie 20 meV per spin above this order, with the structure held.", "In the model this order is stable against every small turn, so no spiral, canting or other order lies lower. But the DFT code, with all the couplings that its k-mesh gives and none faded out, warned that the order is unstable. So it is doubtful that the order holds, though the model keeps it.", "In one direction its order has next to no stiffness, since its layers or chains are hardly coupled or since couplings cancel, and a lone layer or chain of such spins never quite orders. So the Monte Carlo's figure is only an estimate: the temperature at which the order spreads across the finite sample that was simulated, or across one of its layers. Whether and where the real crystal orders would depend on its anisotropy and on quantum fluctuations, which are left out.", "The magnons are from linear spin-wave theory without anisotropy. The long waves' speed in the slowest direction couldn't be settled.", "The response is on a k-mesh of 90 points, with a smearing of 0.05 eV.", "On Cu, r²SCAN's magnons are probably too high, as Sr₂CuO₂Cl₂'s are by nearly half.", "The remaining notes are on the crystal's structure and ground state.", "Learned potentials relaxed some other structures of this formula and put them higher, and DFT didn't calculate them, so one may still be lower.", "Without a U, the gap in r²SCAN of a compound with moments on an open d shell can be several times too narrow."]}, "run_times": {"this_property": ["r²SCAN single point (20 atoms, 75 k-points, spin-polarised, light settings): 9 s on 16 vCPUs (AMD EPYC).", "r²SCAN single point with exchange couplings (20 atoms, 90 k-points, spin-polarised): 4.1 min on 16 vCPUs (Intel Xeon).", "UppASD, classical Heisenberg Monte Carlo temperature scan with the model's ground state and spin waves (2 spins and 86 couplings per cell, supercells of some thousands of spins): 3.7 min on 2 vCPUs (AMD EPYC).", "Together these used 75 vCPU-minutes."]}}